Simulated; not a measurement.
{"formula": "GaCr2Se4", "space_group": "Fd-3m", "property": "band gap", "method": {"name": "HSE06, without phonons or spin–orbit coupling", "program": "dft", "known_error": "In our tests HSE06 left no gap in two magnets that are measured to have one of about 1 eV or more."}, "notes": ["The calculation keeps the crystal's symmetry, so it could miss a gap that needs orbitals or charges to order, or atoms to pair.", "The remaining notes are on the crystal's structure and ground state.", "Without a U, r²SCAN can turn an insulating sulfide or selenide with moments into a metal, as r²SCAN did GaV₄S₈ in our tests, though most such metals had no gap in HSE06 either.", "r²SCAN can give a metal moments that are too large, or that the real one lacks, and can choose the wrong order."], "values": {"band_gap_eV": 0.0}, "structure": {"origin_choice": 2, "cell": {"a": 10.647}, "sites": [["Ga", "8a", 0.125, 0.125, 0.125], ["Cr", "16d", 0.5, 0.5, 0.5], ["Se", "32e", 0.2591, 0.2591, 0.2591]], "relaxed_in": "r²SCAN", "starting_structure": "a calculated one from the Alexandria database"}, "ground_state": {"method": "r²SCAN", "program": "dft", "energy_above_hull_meV_per_atom": 26, "band_gap_eV": 0.0, "magnetic_order": "ferromagnetic"}, "notes_on_the_results": {"notes": ["Neither spin has a gap at the Fermi level in HSE06."]}, "run_times": {"this_property": ["HSE06 single point with band energies (14 atoms, 4×4×4 k-mesh, bands at 1 k-point, spin-polarised): 52 s on 16 vCPUs (AMD EPYC).", "HSE06 single point with band energies (14 atoms, 4×4×4 k-mesh, bands at 1 k-point, spin-polarised): 51 s on 32 vCPUs (AMD EPYC).", "PBEsol+U single point, 6 runs (14 atoms, 2×2×2 k-mesh, spin-polarised): 5 to 12 s each on 4 vCPUs (AMD EPYC), summing to 52 s.", "PBEsol+U search for the lowest filling of the orbitals (14 atoms, 2×2×2 k-mesh, spin-polarised, light settings): 1.7 min on 4 vCPUs (AMD EPYC).", "Together these used 51 vCPU-minutes."]}}